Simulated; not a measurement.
{"formula": "HfGe2", "space_group": "Cmcm", "property": "a calculation that gave no result", "of": {"calculation": "a search for hops corrected by DFT", "settings": {"ion": "Ge", "by": "interstitial", "directions": 1}}, "method": {"name": "a search for hops corrected by DFT, for the crystal as relaxed in r²SCAN", "program": "UPET 0.3.1, and the DFT code"}, "structure": {"cell": {"a": 3.788, "b": 15.046, "c": 3.747}, "sites": [["Hf", "4c", 0, 0.1065, 0.25], ["Ge", "4c", 0, 0.4409, 0.25], ["Ge", "4c", 0, 0.7499, 0.25]], "relaxed_in": "r²SCAN", "starting_structure": "a measured one from the Crystallography Open Database"}, "ground_state": {"method": "r²SCAN", "program": "dft", "energy_above_hull_meV_per_atom": 0, "magnetic_order": "none"}, "notes_on_the_results": {"notes": ["No barrier is given for interstitial Ge, since DFT didn't settle the saddle in 10 steps from the learned potential's structure. The search ran in the learned potential PET-MAD, in a supercell of 54 atoms that repeats every 9.4 Å, with the crystal's lattice held. The interstitial is neutral, since the crystal is a metal. As the potential relaxes it in this supercell, without DFT, the interstitial can rest in several forms. Form A is at (0.00, 0.32, 0.25), with 5 Ge at 2.31 to 2.45 Å and 5 Hf at 2.86 to 3.26 Å. Form B, which is 0.27 eV higher, is a pair of Ge atoms 2.38 Å apart that share one Ge1 site. Form C, which is 0.32 eV higher, is at (0.00, 0.14, 0.75), with 3 Ge at 2.27 to 2.39 Å and 2 Hf at 2.46 Å. Form D, which is 0.59 eV higher, is at (0.50, 0.47, 0.25), with 2 Ge at 2.34 Å and 3 Hf at 2.45 to 2.56 Å. In r²SCAN, form A is the lowest, and form C is 0.08 eV higher and form B is 0.41 eV higher. Energies are counted from the interstitial's lowest form, and the potential's values, in the same supercell, are in brackets. Those values, all of the potential's other figures below and the lengths of the hops come from structures that the potential relaxed and DFT didn't. The interstitial's hops calculated in r²SCAN are one from form C to form B, in which 2 atoms move together, by 1.23 and 1.20 Å, with its saddle at 0.05 eV (0.44); one from form A to form C, in which 2 atoms move together, by 2.17 and 1.66 Å, at 0.46 eV (0.57); one from form A to form A, in which 2 atoms move together, by 2.19 and 2.17 Å, at 1.86 eV (0.65). DFT's steps broke off before they had settled the saddle at 1.86 eV, so that energy is only the last step's, and is no result. The potential's own energies, on structures that it relaxed and DFT didn't, give 0.44 eV in this supercell. Taken as they stand, DFT's give a path along a at 0.41 eV. That figure comes from a run that broke down, so it is no result. In the supercell the potential has 0.44 eV for the saddle that limits its own easiest path, and on the same structures, with no atom moved, a second potential, PET-OMat, has 0.90 eV."]}, "run_times": {"this_calculation": ["The learned potential PET-MAD, relaxations and nudged elastic bands for an interstitial's hops, then single points of the smaller cell in PET-OMat (55 atoms, at least 21 paths, minima and saddles relaxed again with 325 atoms): 52 min on 16 vCPUs (AMD EPYC).", "The learned potential PET-MAD, finite-difference Hessian to precondition DFT's steps, 6 runs (55 atoms): 30 to 49 s each on 4 vCPUs, summing to 4.2 min.", "r²SCAN single point, 26 runs (55 atoms, 60 k-points): 72 s to 2.9 min each on 16 vCPUs (AMD EPYC), summing to 52 min.", "Together these used 28 vCPU-hours."]}}